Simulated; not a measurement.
{"formula": "Rb4Zr6CCl18", "space_group": "C2/m", "property": "surface energy and band edges", "of": {"face": "(1 1 0)", "termination": "Rb, with Cl at 0.34 Å and Cl at 1.33 Å beneath it as cut"}, "method": {"name": "r²SCAN+rVV10 on a slab, with HSE06 for the band edges that are marked so", "program": "dft", "known_error": "In our tests on ten faces, ionisation energies were on average 0.4 eV off in HSE06 and 0.8 in r²SCAN, and up to 1.1 and 1.7 too low (MgO), and seven faces' affinities 0.3 and 0.4 eV off on average, and up to 0.9 and 1.2; the surface energy is untested."}, "notes": ["The cut isn't flat, but goes round some atoms.", "The cut breaks 19.3 Rb–Cl (3.18 to 4.01 Å) bonds per nm², for the two new faces together.", "The slab is bare and stoichiometric. A learned potential (PET-OMat) chose its cut and starting positions, from which r²SCAN+rVV10 relaxed it, with its middle held. A reconstruction may have been missed.", "The remaining notes are on the crystal's structure and ground state.", "The gap of a halide in r²SCAN+rVV10 is typically 25 to 35% too narrow, by our tests."], "caution": "Some of these results are doubtful; see the notes after them.", "values": {"surface_energy_J_per_m2": 0.25, "ionisation_energy_eV": 4.59, "electron_affinity_eV": 3.2, "ionisation_energy_hse06_eV": 4.8, "electron_affinity_hse06_eV": 2.92, "gap_at_face_eV": 1.39, "tensile_surface_stress_averaged_over_directions_N_per_m": 0.1, "outer_atoms_move_out_from_slab_middle_A": {"Rb": -1.09}}, "structure": {"cell": {"a": 10.628, "b": 16.841, "c": 9.65, "beta": 115.7}, "sites": [["Rb", "8j", 0.0995, 0.3398, 0.3133], ["Zr", "4i", 0.1165, 0, 0.8473], ["Zr", "8j", 0.1475, 0.0959, 0.1522], ["C", "2a", 0, 0, 0], ["Cl", "4g", 0, 0.2131, 0], ["Cl", "4i", 0.2509, 0, 0.6808], ["Cl", "4i", 0.3293, 0, 0.3351], ["Cl", "8j", 0.0333, 0.1074, 0.3326], ["Cl", "8j", 0.1852, 0.2944, 0.672], ["Cl", "8j", 0.2067, 0.3928, 0.9992]], "relaxed_in": "r²SCAN+rVV10", "starting_structure": "a calculated one from the Materials Project", "slab": {"atoms": 87, "thickness_A": 25.0, "surface_cell": {"a": 9.65, "b": 9.96, "gamma": 76.6}}}, "ground_state": {"method": "r²SCAN+rVV10", "program": "dft", "energy_above_hull_meV_per_atom": 0, "magnetic_order": "none"}, "notes_on_the_results": {"notes": ["Relaxing moves Rb atoms by up to 1.9 Å, so the values are of a face that has rearranged, and may no longer end as it was cut."]}, "run_times": {"this_property": ["The learned potential PET-OMat, first guess at the structure, which DFT may not use (29 atoms): 13 s on 4 vCPUs (Intel Xeon).", "The learned potential PET-OMat, screening and relaxations of candidate slabs, 3 runs (at most 128 atoms): from 78 s (1 face) to 8.8 min (15 faces) on 16 vCPUs (AMD EPYC), summing to 13 min.", "r²SCAN+rVV10 relaxation in a fixed cell, 6 runs (4 k-points, cell with vacuum): from 28 s (58 atoms, 5 steps) to 79 s (87 atoms, 4 steps) on 16 vCPUs, summing to 5.4 min.", "r²SCAN+rVV10 single point, 12 runs: from 8 s (29 atoms, 18 k-points) to 89 s (87 atoms, 9 k-points, cell with vacuum) on 16 vCPUs, summing to 7.9 min.", "r²SCAN+rVV10 single point with band energies, 5 runs: from 14 s (29 atoms, 3×3×3 k-mesh, bands at 1 k-point) to 2.3 min (87 atoms, 9 k-points, bands at 14 k-points, cell with vacuum) on 16 vCPUs (Intel Xeon), summing to 5.6 min.", "HSE06 single point with band energies (29 atoms, 18 k-points, bands at 3 k-points): 41 s on 32 vCPUs (Intel Xeon).", "HSE06 single point, 3 runs (58 atoms, 4 k-points, cell with vacuum): 3.2 to 3.7 min each on 16 vCPUs (Intel Xeon), summing to 10 min.", "Together these used 12 vCPU-hours.", "These runs were for 3 cuts of its faces together."]}}